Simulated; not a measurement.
{"formula": "Rb3Ca2PaO6", "space_group": "C2/m", "property": "orbital make-up of the electronic states", "method": {"name": "r²SCAN, with Löwdin's projections of the states", "program": "our DFT code", "known_error": "In our tests on 61 crystals, our DFT code and VASP agreed within 0.05 eV on a centre and 1 point on a share nine times in ten, but another choice of orbitals often changes a share by 10 to 60% of itself, and typically moves a centre by 0.1 eV, or by 0.3 for an early metal's d and 0.7 for a metal's p."}, "notes": ["Our DFT code projects the states on free atoms' orbitals, made orthogonal by Löwdin's method, and our own script averages over energy, so counts and shares are approximate.", "A shell's centre is the mean energy of the middle 80% of its filled states, over all its element's atoms, and its marks are the means around their 10% and 90% points. Its count includes its share of the bonds, so a formally empty shell has one too.", "What a shell has below the lowest energy that is counted, as in the 2s bands of N, O and F, is left out, so its count can be short.", "Energies are from the valence-band top, and states are counted down to −12 eV, or −17 for Rb 4p. A shell may have gaps between its marks, so its centre is a mean and needn't be a level. Weight in a distant band can pull a mark far out, and the centre too.", "In reality the 5f states of Pa are much changed by spin–orbit coupling and by correlation, which are left out, so their figures are only a rough guide.", "The shares of the highest filled and the lowest empty state are means over any states that are degenerate with them. Those within 0.3 eV can differ, since a flatter band nearby can outweigh that state.", "The rest of the states lies in shells that aren't named, such as most elements' outer s, or in no orbital, as between the atoms. Most metals' empty p shells aren't projected on, so their neighbours' counts and shares take in part of that weight.", "The empty d shell of Ca is projected on for the shares, and not for the counts.", "The d shells of Ca and Pa are wide enough to take in part of the neighbours' states, so their weight in the filled states can be too high.", "These states are calculated without spin–orbit coupling, which would split Rb 4p.", "The remaining notes are on the crystal's structure and ground state.", "Few compounds of Pa have been made, so a missing competing phase is likelier than usual.", "Where empty 5f levels set the gap, that in r²SCAN can be far narrower than a hybrid functional's, and we haven't tested it against measurement.", "With spin–orbit coupling a gap in r²SCAN is usually too narrow, so it needn't be nearer the real one than the gap without."], "values": {"filled_shells": {"Rb 4p": {"electrons_per_atom": 5.9, "centre_eV": -10.12, "lower_mark_eV": -10.9, "upper_mark_eV": -9.7}, "Pa 6d": {"electrons_per_atom": 1.7, "centre_eV": -2.22, "lower_mark_eV": -2.9, "upper_mark_eV": -1.7}, "Pa 5f": {"electrons_per_atom": 1.5, "centre_eV": -1.05, "lower_mark_eV": -1.7, "upper_mark_eV": -0.2}, "O 2p": {"electrons_per_atom": 5.1, "centre_eV": -1.24, "lower_mark_eV": -2.3, "upper_mark_eV": -0.3}}, "shares_within_0.3_eV_of_the_valence_band_top_percent": {"O 2p": 82, "Pa 5f": 5, "Ca 3d": 3, "the rest": 9}, "shares_within_0.3_eV_of_the_conduction_band_bottom_percent": {"Pa 5f": 93, "Ca 3d": 3, "O 2p": 1, "the rest": 4}, "shares_of_the_highest_filled_state_percent": {"O 2p": 82, "Pa 5f": 5, "Ca 3d": 4, "the rest": 9}, "shares_of_the_lowest_empty_state_percent": {"Pa 5f": 89, "Ca 3d": 4, "O 2p": 1, "the rest": 7}}, "structure": {"cell": {"a": 6.106, "b": 10.573, "c": 6.795, "beta": 107.31}, "sites": [["Rb", "2a", 0, 0, 0], ["Rb", "4g", 0, 0.3267, 0], ["Ca", "4h", 0, 0.1664, 0.5], ["Pa", "2d", 0, 0.5, 0.5], ["O", "4i", 0.2529, 0, 0.6807], ["O", "8j", 0.2134, 0.3462, 0.6782]], "relaxed_in": "r²SCAN", "starting_structure": "a calculated one from the Alexandria database"}, "ground_state": {"method": "r²SCAN", "program": "our DFT code", "energy_above_hull_meV_per_atom": 0, "magnetic_order": "none"}, "notes_on_the_results": {"notes": ["The highest energy at which Rb 4p holds most of the states is −9.56 eV, and the next band begins 6.80 eV above that."]}, "run_times": {"this_property": ["Our DFT code, r²SCAN single point with density of states, 2 runs (12 atoms, 100 k-points, 1,089-point k-mesh for the density of states): 35 to 40 s each on 16 vCPUs (Intel Xeon).", "Of these, the runs added for the analysis of the shells (methods run: r²SCAN) used 9.3 vCPU-minutes.", "Of these, the runs added for the analysis of the band edges (methods run: r²SCAN) used 11 vCPU-minutes.", "A calculation may also rest on runs that weren't added for it."]}}